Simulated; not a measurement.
{"material": "amorphous Si₄₂N₃₂H₂₆ at 2.024 g/cm³", "nominal_atomic_percent": {"H": 26.0, "N": 32.0, "Si": 42.0}, "how_its_cells_were_made": "Learned potentials (NEPs) cooled 6 melts of about 123 atoms (starting temperature 3400 to 4000 K) at 7.5 to 33 K/ps, at the stated density. Of several coolings of each, the amorphous one of lowest energy was annealed by the learned potential PET-MAD. The amorphous ones were 4 from NEP89 and 2 from the NEP fitted to PBEsol. VASP, in r²SCAN+rVV10 without spin, then relaxed each glass's atoms at 0 K. Springs hindered gas molecules from forming while it was hot. The density is an input. So fast a quench leaves far more dangling bonds than a real film has, and the composition may really crystallise or unmix.", "cells": 6, "density": {"method": "It's an input.", "g_per_cm3": 2.02}, "pressure": {"method": "The static pressure at that density, in r²SCAN+rVV10 by our DFT code.", "known_error": "It was within 1.5 GPa of VASP's in 19 films. It depends on the quench, and isn't a prediction of a deposited film's stress.", "gpa": -1.6}, "thermal_conductivity": {"method": "Calculated by the harmonic theory of Allen and Feldman, in r²SCAN+rVV10 without spin, by our plane-wave PAW DFT code. That relaxed each cell's atoms again at its volume, to 0.003 eV/Å, and found its force constants by perturbation theory, at 500 eV and the k-point (¼, ¼, ¼). They were interpolated to 4×4×4 wavevectors, with the long-ranged forces of the Born charges. Those forces are left out in cells 1, 4 and 5, where the filled and empty levels at that k-point, which may be a defect's, lie within 0.5 eV, and the levels there are smeared by 0.05 eV. A mode's diffusivity sums its couplings to the others by the heat flux, and we gave that sum's delta function a Gaussian's standard deviation of 1.5 to 1.6 meV, which is four spacings of the lower half of the modes. The modes have Bose–Einstein statistics, and the structure is frozen at every temperature. Anharmonicity, the long free paths of sound waves, any electrons' heat and a film's interfaces are left out.", "known_error": "It failed its check, and can read far too low. For 17 films of silicon nitride, silicon and carbon at room temperature, it gave a median 0.7 of the measured value, and 0.4 to 1.0 for eight in ten. It told them apart no better than one constant does. Hydrogenated silicon came out at a third of the measured value, and a bulk diamond-like carbon at under a tenth. Three carbon films read 0.8 to 1.5 at room temperature, and 0.4 to 0.9 at 100 K.", "numerical_tests": "In tests on ten networks' cells, more k-points moved the value at 300 K by 1% or less, and the Born charges' forces by up to 3%. Twice the atoms raised silicon's by 11%. VASP's force constants, with our own sum, agreed within about 1% in one cell.", "at_300_k_w_per_m_k": 0.627, "its_standard_error_over_the_cells": 0.02, "by_cell_at_300_k_w_per_m_k": {"1": 0.669, "2": 0.58, "3": 0.71, "4": 0.564, "5": 0.614, "6": 0.625}, "thermal_diffusivity_at_300_k_mm2_per_s": 0.38, "by_temperature_w_per_m_k": {"100 K": 0.297, "150 K": 0.425, "200 K": 0.515, "250 K": 0.579, "300 K": 0.627, "400 K": 0.69, "500 K": 0.727, "600 K": 0.751}}, "minimum_thermal_conductivity": {"method": "Cahill and Pohl's formula, for comparison, with the speeds of sound from Voigt's averages of VASP's r²SCAN+rVV10 elastic constants. For those a learned potential proposed how the ions follow a strain.", "known_error": "For 17 films, the value at 300 K was a median 0.75 of the measured one, and 0.55 to 1.5 for eight in ten. It told them apart no better than one constant does.", "longitudinal_and_transverse_speeds_km_per_s": [6.95, 4.13], "at_300_k_w_per_m_k": 1.2, "at_high_temperature_w_per_m_k": 1.5}, "thermodynamics": {"method": "Our harmonic sums over the same r²SCAN+rVV10 modes of our DFT code, at constant volume.", "known_error": "They weren't checked against measurements. They leave out anharmonicity, expansion, the glass transition and the configurational entropy.", "heat_capacity_j_per_g_k": {"100 K": 0.246, "150 K": 0.415, "200 K": 0.569, "250 K": 0.703, "300 K": 0.816, "400 K": 0.986, "500 K": 1.1, "600 K": 1.18}, "vibrational_entropy_at_300_k_j_per_k_and_mole_of_atoms": 11.5, "zero_point_energy_mev_per_atom": 132.0}, "vibrations": {"method": "Our sums over the same harmonic r²SCAN+rVV10 modes and Allen–Feldman diffusivities of our DFT code, with the cells pooled. A participation ratio is 1 where all atoms share a mode's energy equally.", "known_error": "They weren't checked against measurements. In four cells of various glasses, VASP's wavenumbers agreed within about 5 cm⁻¹ (root mean square). So small a cell describes the lowest band poorly, and overstates a localised mode's participation ratio.", "columns": ["per cent of the modes", "their mean diffusivity in mm²/s", "per cent of the conductivity at 300 K", "their mean participation ratio at Γ", "per cent of the infrared intensity at Γ, by the Born charges of cells 2, 3 and 6"], "by_wavenumber_per_cm": {"0 to 200": [12.8, 0.686, 41.3, 0.29, 0.4], "200 to 400": [21.9, 0.433, 39.1, 0.38, 2.5], "400 to 600": [18.0, 0.225, 12.9, 0.29, 8.7], "600 to 800": [14.9, 0.102, 3.1, 0.16, 28.2], "800 to 1000": [18.5, 0.138, 3.3, 0.18, 44.1], "1000 to 1200": [4.6, 0.069, 0.3, 0.07, 7.7], "1200 to 1400": [0.5, 0.007, 0.0, 0.02, 1.1], "1400 to 1600": [0.1, 0.0, 0.0, 0.01, 0.0], "1600 to 1800": [0.1, 0.008, 0.0, 0.01, 1.2], "1800 to 2000": [0.1, 0.0, 0.0, 0.01, 0.0], "2000 to 2200": [3.1, 0.003, 0.0, 0.01, 2.4], "2200 to 2400": [3.9, 0.004, 0.0, 0.01, 3.0], "3200 to 3400": [0.1, 0.0, 0.0, 0.01, 0.0], "3400 to 3600": [1.3, 0.0, 0.0, 0.01, 0.5]}}, "dielectric_response": {"method": "Perturbation theory in r²SCAN+rVV10 by our DFT code, on a shifted 2×2×2 mesh, with the ions' part from the harmonic modes at Γ. One soft mode can dominate that part in a cell, so these are medians over cells 2, 3 and 6.", "known_error": "These weren't checked against measurements, and defect levels in a quenched cell's gap can inflate them. In 16 cells the electronic constant was a median 7% above that of a method in VASP, and the static one 11%.", "electronic_dielectric_constant": 4.72, "static_dielectric_constant": 7.48, "mean_born_charges_e": {"H": -0.33, "N": -2.54, "Si": 2.16}}, "run_times": ["r²SCAN+rVV10 relaxation, perturbation theory and Allen–Feldman sums in our DFT code, 3 runs (124 atoms): 1,570 to 1,636 s each on 16 vCPUs (AMD EPYC).", "r²SCAN+rVV10 relaxation, perturbation theory with a field and Allen–Feldman sums in our DFT code, 3 runs (121 to 124 atoms): 1,610 to 1,890 s each on 16 vCPUs (AMD EPYC)."]}